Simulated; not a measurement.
{"formula": "CdIn4As4Se", "space_group": "R3m", "property": "point defect", "of": {"defect": "F on Se's site"}, "method": {"name": "HSE06 supercell at one k-point, with the atoms held where r²SCAN+rVV10 left them after a search in PBEsol, and corrected for its size", "program": "VASP 6.6.1, with our DFT code for the band gap and the permittivities, and pydefect 0.10.1 for the correction"}, "notes": ["Only the nearest neighbours are listed, so longer bonds may be left out."], "caution": "Some of these results are doubtful; see the notes after them.", "values": {"host_band_gap_eV": 0.43, "stable_charges": [1, 0], "further_charges_may_be_stable": true, "transition_levels": [{"charges": "+1/0", "above_valence_band_eV": null, "below_conduction_band_eV": null}]}, "structure": {"cell": {"a": 4.299, "c": 52.852}, "sites": [["Cd", "3a", 0, 0, 0], ["In", "3a", 0, 0, 0.1983], ["In", "3a", 0, 0, 0.3986], ["In", "3a", 0, 0, 0.5978], ["In", "3a", 0, 0, 0.7984], ["As", "3a", 0, 0, 0.049], ["As", "3a", 0, 0, 0.2484], ["As", "3a", 0, 0, 0.4488], ["As", "3a", 0, 0, 0.8486], ["Se", "3a", 0, 0, 0.6474]], "relaxed_in": "r²SCAN+rVV10", "starting_structure": "a calculated one, made by putting other elements into a structure from the Materials Project or the Crystallography Open Database and relaxing it with the learned potential PET-OMat"}, "ground_state": {"method": "r²SCAN+rVV10", "program": "our DFT code", "energy_above_hull_meV_per_atom": 8, "magnetic_order": "none"}, "notes_on_the_results": {"notes": ["Charges from +1 to −1 were calculated, in a supercell of 70 atoms whose images lie 11.4 Å apart. There, at one mean-value k-point, away from Γ, VASP relaxed 13 defect structures with PBEsol, and then, with r²SCAN+rVV10, the best at each charge that the defect held. A relaxation stops, often at its first step in the second functional, once it is predicted to gain under 4 meV more in the first or 8 meV in the second, and that gain is counted. One that runs out of steps may have up to 50 meV left. The size correction (after Kumagai and Oba) uses a static permittivity of 12.9 to 13.0 by axis, from our DFT code's perturbation theory with r²SCAN. That functional gives this crystal a direct gap of only 0.16 eV, so the permittivity is a rough one, from a coarse k-mesh that avoids the points of high symmetry.", "VASP then ran HSE06 on three of the defect's structures and on the perfect cell, with the atoms held. Those are the states that were stable in r²SCAN or might become so, and the hybrid hasn't tested any other charge. The valence-band top is the perfect cell's highest level, moved by r²SCAN's step from its k-point to the true top, and the gap of 0.4 eV is HSE06's by our DFT code.", "As the Fermi level rises through the gap, the defect's charge goes from +1 to 0. (+1/0) isn't settled: at a charge of 0, not every starting structure settled in the search for a distortion that traps its electron. It isn't known whether the defect can turn negative.", "Counting from the valence-band top, the study from r²SCAN+rVV10's energies, in the same gap, has (+1/0) not settled.", "At a charge of +1, it has 1 In at 2.21 Å and 2 Cd at 2.52 to 2.56 Å, where Se had 1 In at 2.62 Å and 3 Cd at 2.68 Å (of which 1 Cd is now 3.75 Å away), and lies 0.6 Å off the site.", "These further numbers aren't settled. By HSE06's own states, at +1, 0 and −1, (+1/0) lies 0.80 eV inside the conduction band.", "The remaining notes are on the crystal's structure and ground state.", "In r²SCAN+rVV10, a gap as narrow as this crystal's is often half the real one, or less."], "on_the_method": {"known_error": "Twenty donors' levels were 0.13 eV from measured ones on average, but the eight deeper than 0.1 eV were 0.3 off and the worst 1.2."}}, "run_times": {"this_property": ["Our DFT code, r²SCAN single point, 2 runs (10 atoms): 9 s (49 k-points) and 22 s (169 k-points) on 4 vCPUs (AMD EPYC).", "Our DFT code, r²SCAN single point with band energies, 3 runs (10 atoms, 100 k-points): from 14 s (bands at 8 k-points) to 24 s (bands at 55 k-points) on 4 vCPUs (AMD EPYC), summing to 55 s.", "Our DFT code, HSE06 single point (10 atoms, 64 k-points): 96 s on 16 vCPUs (Intel Xeon).", "Our DFT code, HSE06 single point with band energies (10 atoms, 64 k-points, bands at 3 k-points): 1.9 min on 16 vCPUs (Intel Xeon 6975P-C).", "Our DFT code, r²SCAN single point with band energies (10 atoms, 100 k-points, bands at 4 k-points): 31 s on 4 vCPUs (Intel Xeon Platinum 8124M).", "Our DFT code, r²SCAN DFPT permittivity and Born charges with their ground state (10 atoms, 25 k-points): 6.9 min on 4 vCPUs (AMD EPYC).", "Our DFT code, r²SCAN DFPT Γ-point phonons with their ground state (10 atoms, 25 k-points): 43 min on 4 vCPUs (Intel Xeon Platinum 8488C).", "pydefect, finite-size charge corrections, 16 runs: 2 to 3 s each on 4 vCPUs (AMD EPYC), summing to 39 s.", "Its runs, timed or not, include those on the perfect crystal, and the semilocal search for the defect's structures."]}}